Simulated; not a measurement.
{"formula": "Pt7AlSn2", "space_group": "I4/mmm", "property": "electric field gradients and quadrupole couplings", "method": {"name": "r²SCAN", "program": "dft", "known_error": "These runs use's own PAW data, which differ from the ground state's."}, "notes": ["The gradients are for atoms at rest. Vzz is the tensor's principal value of largest size. A coupling is the size of eQVzz/h, for the isotope's tabulated quadrupole moment Q (Stone, IAEA, INDC(NDS)-0833, 2021). A site's number counts its element's sites in the structure's order.", "Spin–orbit coupling is left out, which can move the gradients at and beside Pt and Sn. In our tests it moved some heavy elements' by next to nothing, and Bi's in Bi₂Se₃ by over half."], "caution": "Some of these results are doubtful; see the notes after them.", "values": {"sites": {"Pt1": {"Vzz_1e21_V_per_m2": -11.0, "asymmetry": 0.0, "Vzz_axis": "along c"}, "Pt2": {"Vzz_1e21_V_per_m2": 22.6, "asymmetry": 0.0, "Vzz_axis": "along c"}, "Pt3": {"Vzz_1e21_V_per_m2": 13.9, "asymmetry": 0.55, "Vzz_axis": "along c"}, "Al": {"Vzz_1e21_V_per_m2": -0.67, "asymmetry": 0.0, "isotope": "27Al", "quadrupole_coupling_size_MHz": 2.37, "highest_NQR_line_MHz": 0.712}, "Sn": {"Vzz_1e21_V_per_m2": -8.59, "asymmetry": 0.0}}}, "structure": {"cell": {"a": 3.939, "c": 22.568}, "sites": [["Pt", "2a", 0, 0, 0], ["Pt", "4d", 0, 0.5, 0.25], ["Pt", "8g", 0, 0.5, 0.0842], ["Al", "2b", 0, 0, 0.5], ["Sn", "4e", 0, 0, 0.1678]], "relaxed_in": "r²SCAN", "starting_structure": "a guess, made by putting other elements into a known structure and scaling its cell"}, "ground_state": {"method": "r²SCAN", "program": "dft", "energy_above_hull_meV_per_atom": 66, "magnetic_order": "none"}, "notes_on_the_results": {"notes": ["By Löwdin's projections in the DFT code, Pt1's d orbitals hold 9.04 electrons, and dxy + dx²−y² − (dxz + dyz)/2 − dz² is +0.02, with z along the axis of Vzz; Pt2's d orbitals hold 9.08 electrons, and dxy + dx²−y² − (dxz + dyz)/2 − dz² is −0.04, with z along the axis of Vzz; Pt3's d orbitals hold 9.04 electrons, and dxy + dx²−y² − (dxz + dyz)/2 − dz² is −0.05, with z along the axis of Vzz. These counts move charge from anions to cations, so they compare only between sites with like neighbours, and to about 0.03 electron. A positive imbalance makes Vzz more positive, but uneven p orbitals, which aren't counted, often outweigh it.", "The gradient at Pt1, Pt2 and Pt3 is what is left of large parts that cancel.", "At Al and Sn, a coarser mesh of k-points may change the gradient by up to a quarter, or by 0.04 × 10²¹ V/m² where it is small.", "We haven't compared a gradient at Pt1, Pt2 and Pt3 with measurement, so the known error doesn't cover it."]}, "run_times": {"this_property": ["r²SCAN single point with electric field gradients (10 atoms, 2,304 k-points): 2.5 min on 4 vCPUs (Intel Xeon).", "r²SCAN single point with electric field gradients on a coarser k-mesh as a check (10 atoms, 1,024 k-points): 52 s on 4 vCPUs (Intel Xeon).", "r²SCAN single point (10 atoms, 675 k-points): 21 s on 4 vCPUs (AMD EPYC).", "Together these used 15 vCPU-minutes."]}}